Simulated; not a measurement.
{"material": "amorphous SiZnO₃ on InGaAs₂", "family": "amorphous insulators on silicon, germanium and other cubic channels", "design": {"channel": "InGaAs2", "host": "Si", "guest": "Zn", "share": 0.5, "nitrogen": 0}, "what": "one periodic stack of amorphous SiZnO₃ and InGaAs₂(001), with two interfaces", "formula": "Ga24In24Zn34As40O114Si34", "method": "A stack is periodic, with two abrupt interfaces on InGaAs₂(001), and has no native oxide, interlayer, hydrogen or fixed charge. Both of the channel's faces end in Ga and In. The insulator has just enough extra anions to take the electrons of the faces' cut bonds. The channel is an unstrained, ordered cell of eight atoms, and not a random alloy. The insulator was melted and quenched between the faces by the learned potential PET-MAD, with every mass set to 25 u, under restraints that keep the channel whole, its back bonds free of anions, the anions apart and the film unpolarised. Then r²SCAN relaxed it for up to about eight steps at one k-point, with the channel's inner planes held, and lined up the two sides by the potentials at their atoms. The insulator's edges are medians over 6 cells of the glass alone, which PET-MAD quenched and r²SCAN relaxed. They are from PBE0 with 1/ε∞ of exact exchange, in one snapshot of PET-MAD's zero-point and 300 K vibrations. The channel's edges are HSE06's at r²SCAN's lattice, with the valence edge raised as spin–orbit coupling raises r²SCAN's. The code is our DFT code, but for the channel's lattice and spin–orbit shift and the glass's ε∞, which are VASP's.", "check_against_measurements": {"summary": "This method failed its check, against internal photoemission from one group on 12 channels and photoemission from seven groups on silicon. Between channels, a change in the insulator's conduction edge over the channel's valence edge was 0.68 eV off (root mean square), where 0.5 was allowed and predicting no change gives 0.70. A change of insulator was 0.69 eV off for electrons, against 0.64, and 0.87 for holes, against 0.92. Without silica, both were about twice as far off as predicting no change. Against internal photoemission, the conduction edges of insulators other than silica lay 0.5 eV too low on silicon, on average, and 0.5 eV too high on germanium. Barriers for holes were 0.7 eV too high on average, and Al₂O₃'s and HfO₂'s on silicon 0.9 to 2.3 eV too high. Nine of the alloy channels weren't compared, SiGe among them. The channel's gap, which the barrier for electrons subtracts, is unchecked, as are the density, the permittivity and the bonds.", "properties": {}}, "caveats": ["The potential feels no long-range field, and it sets where the ions near the interface end up, and so the interface's dipole. Melting eight pairs again in r²SCAN moved their mean barriers by up to 0.7 eV, and the standard errors leave that out.", "A stack has a gap if r²SCAN gives it over 0.3 eV at its one k-point. The others are averaged in, and the mean is unsound if they are the majority.", "By our own rule, a cell is partly crystallised if its cations' strongest Bragg peak is over half a perfect crystal's. Glassy ones have 0.15 to 0.4 of it, and some lie between.", "The hybrid's gaps of these glasses can miss those of real films by about 2 eV either way. Silica's is 9.9 eV against a measured 8.9 (Afanas'ev and Stesmans, 2000)."], "this_stack": {"electron_barrier_ev": 1.966, "hole_barrier_ev": 3.918, "r2scan_gap_at_one_k_point_ev": 1.41}, "mean_of_all_stacks": {"electron_barrier_ev": 2.108, "hole_barrier_ev": 3.777, "percent_with_a_gap": 100.0}, "partly_crystallised": false, "strongest_bragg_peak_of_the_cations": 0.133, "mean_atom_of_the_channel_faces": {"bonds_to_insulator_anions": 2.312, "bonds_to_insulator_cations": 0.312, "bonds_along_the_face": 0.0, "share_with_under_four_bonds": 0.0}, "largest_force_left_ev_angstrom": 0.121, "quench_ps": 14.4, "structure_from_learned_potential": {"lattice_angstrom": [[11.782, 0.0, 0.0], [0.0, 11.782, 0.0], [0.0, 0.0, 35.932]], "sites_fractional": [["Ga", 0.9709, 0.9902, 0.3999], ["In", 0.2312, 0.2548, 0.4089], ["Ga", 0.0043, 0.5189, 0.4034], ["In", 0.2235, 0.7204, 0.4142], ["Ga", 0.5011, 0.0381, 0.4071], ["In", 0.7297, 0.233, 0.4087], ["Ga", 0.4652, 0.4849, 0.4061], ["In", 0.7601, 0.7516, 0.4086], ["As", 0.1149, 0.385, 0.3655], ["As", 0.3708, 0.1355, 0.3661], ["As", 0.1169, 0.8713, 0.3704], ["As", 0.3764, 0.6332, 0.3684], ["As", 0.6109, 0.3803, 0.3689], ["As", 0.8773, 0.1355, 0.3645], ["As", 0.6073, 0.8805, 0.3737], ["As", 0.8863, 0.6352, 0.3639], ["Ga", 0.0032, 0.2568, 0.3265], ["In", 0.2485, 0.9966, 0.3276], ["Ga", 0.0047, 0.7545, 0.326], ["In", 0.2524, 0.5037, 0.326], ["Ga", 0.4992, 0.2524, 0.3274], ["In", 0.7425, 0.9946, 0.3284], ["Ga", 0.5008, 0.757, 0.3291], ["In", 0.7501, 0.5012, 0.3277], ["As", 0.1151, 0.125, 0.2869], ["As", 0.385, 0.375, 0.2869], ["As", 0.1151, 0.625, 0.2869], ["As", 0.385, 0.875, 0.2869], ["As", 0.6151, 0.125, 0.2869], ["As", 0.885, 0.375, 0.2869], ["As", 0.6151, 0.625, 0.2869], ["As", 0.885, 0.875, 0.2869], ["Ga", 0.0, 0.0, 0.2459], ["In", 0.25, 0.25, 0.2459], ["Ga", 0.0, 0.5, 0.2459], ["In", 0.25, 0.75, 0.2459], ["Ga", 0.5, 0.0, 0.2459], ["In", 0.75, 0.25, 0.2459], ["Ga", 0.5, 0.5, 0.2459], ["In", 0.75, 0.75, 0.2459], ["As", 0.1151, 0.375, 0.2049], ["As", 0.385, 0.125, 0.2049], ["As", 0.1151, 0.875, 0.2049], ["As", 0.385, 0.625, 0.2049], ["As", 0.6151, 0.375, 0.2049], ["As", 0.885, 0.125, 0.2049], ["As", 0.6151, 0.875, 0.2049], ["As", 0.885, 0.625, 0.2049], ["Ga", 0.0, 0.25, 0.1639], ["In", 0.25, 0.0, 0.1639], ["Ga", 0.0, 0.75, 0.1639], ["In", 0.25, 0.5, 0.1639], ["Ga", 0.5, 0.25, 0.1639], ["In", 0.75, 0.0, 0.1639], ["Ga", 0.5, 0.75, 0.1639], ["In", 0.75, 0.5, 0.1639], ["As", 0.1151, 0.125, 0.123], ["As", 0.385, 0.375, 0.123], ["As", 0.1151, 0.625, 0.123], ["As", 0.385, 0.875, 0.123], ["As", 0.6151, 0.125, 0.123], ["As", 0.885, 0.375, 0.123], ["As", 0.6151, 0.625, 0.123], ["As", 0.885, 0.875, 0.123], ["Ga", 0.0062, 0.9959, 0.082], ["In", 0.2515, 0.2524, 0.0797], ["Ga", 0.0023, 0.4999, 0.0831], ["In", 0.2575, 0.7478, 0.0776], ["Ga", 0.4891, 0.0063, 0.0833], ["In", 0.7568, 0.2474, 0.0828], ["Ga", 0.5001, 0.5014, 0.0787], ["In", 0.7476, 0.7508, 0.0819], ["As", 0.1337, 0.4027, 0.0408], ["As", 0.3778, 0.1186, 0.0379], ["As", 0.1207, 0.8824, 0.0383], ["As", 0.3945, 0.6282, 0.0302], ["As", 0.6297, 0.3759, 0.0417], ["As", 0.9035, 0.1315, 0.0412], ["As", 0.6144, 0.8913, 0.046], ["As", 0.8811, 0.617, 0.0436], ["Ga", 0.0189, 0.2728, 0.0048], ["In", 0.2252, 0.0209, 0.9867], ["Ga", 0.9931, 0.7476, 0.0054], ["In", 0.2206, 0.5485, 0.9833], ["Ga", 0.5235, 0.2358, 0.0056], ["In", 0.7338, 0.0371, 0.0083], ["Ga", 0.5343, 0.7664, 0.998], ["In", 0.7854, 0.4696, 0.998], ["O", 0.6743, 0.7363, 0.9767], ["Zn", 0.9756, 0.5497, 0.5642], ["O", 0.8546, 0.4011, 0.8756], ["O", 0.562, 0.1316, 0.5822], ["O", 0.8858, 0.0282, 0.637], ["O", 0.0486, 0.2271, 0.4256], ["Zn", 0.5588, 0.6584, 0.462], ["O", 0.8496, 0.1916, 0.4661], ["O", 0.6169, 0.3574, 0.8407], ["O", 0.962, 0.3426, 0.5825], ["Zn", 0.873, 0.2208, 0.7464], ["O", 0.0872, 0.7807, 0.7961], ["O", 0.0118, 0.5336, 0.8953], ["Si", 0.7637, 0.2634, 0.4941], ["Si", 0.1669, 0.9169, 0.7001], ["Zn", 0.3326, 0.4483, 0.4744], ["O", 0.0331, 0.6181, 0.7473], ["Zn", 0.3907, 0.7123, 0.7259], ["Si", 0.0965, 0.1548, 0.8682], ["Zn", 0.4826, 0.4274, 0.8663], ["O", 0.3451, 0.0187, 0.9422], ["O", 0.2545, 0.4765, 0.6407], ["Si", 0.9185, 0.5178, 0.8598], ["Si", 0.3958, 0.8804, 0.4707], ["O", 0.7333, 0.9558, 0.957], ["Si", 0.6838, 0.1684, 0.5663], ["Zn", 0.172, 0.7916, 0.5089], ["O", 0.3143, 0.254, 0.9254], ["Zn", 0.0541, 0.5125, 0.4788], ["Si", 0.5968, 0.7955, 0.7327], ["O", 0.9392, 0.3549, 0.7372], ["Zn", 0.0655, 0.6837, 0.9236], ["O", 0.1365, 0.6737, 0.6299], ["Zn", 0.8194, 0.7289, 0.6867], ["Si", 0.836, 0.363, 0.5678], ["Si", 0.8704, 0.0605, 0.8748], ["O", 0.8941, 0.7913, 0.7583], ["Zn", 0.0365, 0.3522, 0.6932], ["O", 0.5295, 0.4029, 0.7748], ["O", 0.267, 0.9801, 0.7227], ["Zn", 0.8273, 0.9273, 0.7432], ["O", 0.9862, 0.7212, 0.5805], ["Si", 0.9576, 0.9472, 0.6645], ["Si", 0.8979, 0.046, 0.593], ["O", 0.1229, 0.9322, 0.9492], ["O", 0.8227, 0.7634, 0.5344], ["O", 0.3908, 0.5151, 0.5281], ["O", 0.2922, 0.5009, 0.7802], ["Si", 0.3207, 0.1889, 0.8254], ["Si", 0.0544, 0.9418, 0.9118], ["O", 0.9082, 0.6599, 0.6493], ["O", 0.2457, 0.455, 0.8515], ["O", 0.024, 0.8541, 0.6366], ["Zn", 0.2877, 0.0047, 0.7731], ["Si", 0.4355, 0.3322, 0.9334], ["Zn", 0.3995, 0.9502, 0.6821], ["O", 0.178, 0.3946, 0.4896], ["O", 0.4543, 0.9335, 0.5817], ["O", 0.4432, 0.5495, 0.4527], ["Zn", 0.4297, 0.1241, 0.903], ["O", 0.4254, 0.4536, 0.9134], ["O", 0.8045, 0.088, 0.7504], ["O", 0.5732, 0.4148, 0.5542], ["O", 0.3692, 0.0938, 0.8541], ["Si", 0.8351, 0.6662, 0.5016], ["O", 0.6299, 0.1518, 0.9796], ["O", 0.815, 0.4978, 0.5737], ["O", 0.858, 0.8998, 0.4179], ["O", 0.5852, 0.1511, 0.4309], ["Si", 0.305, 0.5402, 0.8239], ["Si", 0.9892, 0.1652, 0.4597], ["O", 0.1418, 0.1957, 0.9751], ["O", 0.2428, 0.203, 0.5329], ["Si", 0.2805, 0.2343, 0.5763], ["O", 0.3842, 0.3558, 0.426], ["O", 0.2264, 0.6185, 0.9236], ["O", 0.834, 0.3445, 0.522], ["Zn", 0.2837, 0.9571, 0.8619], ["O", 0.7393, 0.2814, 0.5852], ["Zn", 0.529, 0.5665, 0.7867], ["O", 0.2732, 0.7276, 0.7624], ["O", 0.2487, 0.1937, 0.4646], ["Si", 0.7649, 0.8213, 0.9558], ["O", 0.7764, 0.0714, 0.5743], ["Si", 0.3262, 0.6291, 0.5436], ["O", 0.3062, 0.6199, 0.588], ["Si", 0.5432, 0.302, 0.8065], ["O", 0.369, 0.8531, 0.8922], ["O", 0.9208, 0.4653, 0.4431], ["Zn", 0.9683, 0.481, 0.7694], ["Zn", 0.3843, 0.3943, 0.7492], ["O", 0.4074, 0.0023, 0.4486], ["Si", 0.4308, 0.9169, 0.929], ["O", 0.8914, 0.8069, 0.9726], ["O", 0.2395, 0.8632, 0.5657], ["O", 0.3213, 0.1541, 0.7826], ["O", 0.5062, 0.8073, 0.4663], ["Zn", 0.9132, 0.4158, 0.9275], ["Si", 0.1834, 0.2716, 0.9394], ["O", 0.7158, 0.5942, 0.4997], ["O", 0.7633, 0.7811, 0.9123], ["O", 0.3684, 0.3387, 0.5728], ["O", 0.3077, 0.5989, 0.7006], ["Zn", 0.6793, 0.5219, 0.5449], ["Si", 0.2007, 0.5601, 0.6103], ["O", 0.1145, 0.5944, 0.4335], ["O", 0.0729, 0.6477, 0.9756], ["O", 0.7698, 0.4962, 0.942], ["Si", 0.9412, 0.816, 0.5499], ["O", 0.9467, 0.5894, 0.5119], ["O", 0.5336, 0.7015, 0.7607], ["Zn", 0.8675, 0.8033, 0.869], ["O", 0.4135, 0.2953, 0.8271], ["Zn", 0.3135, 0.7088, 0.8952], ["Zn", 0.6566, 0.0849, 0.9291], ["Si", 0.1739, 0.2581, 0.497], ["Zn", 0.9287, 0.8788, 0.4668], ["O", 0.3697, 0.3801, 0.6985], ["O", 0.0294, 0.8161, 0.8938], ["O", 0.4099, 0.7428, 0.5401], ["Zn", 0.6509, 0.0614, 0.7689], ["O", 0.8671, 0.8881, 0.6904], ["O", 0.0666, 0.0044, 0.6851], ["O", 0.8498, 0.7302, 0.4624], ["O", 0.6789, 0.724, 0.7065], ["O", 0.8394, 0.9524, 0.8503], ["Si", 0.036, 0.2551, 0.6085], ["O", 0.9661, 0.1456, 0.8538], ["Si", 0.2238, 0.7701, 0.8011], ["O", 0.3752, 0.9449, 0.5131], ["O", 0.2478, 0.8753, 0.665], ["Zn", 0.1761, 0.4816, 0.8965], ["O", 0.1867, 0.2042, 0.8385], ["O", 0.1006, 0.2365, 0.9046], ["Si", 0.2775, 0.4718, 0.6854], ["O", 0.4451, 0.3396, 0.9775], ["O", 0.0067, 0.269, 0.651], ["O", 0.0462, 0.2076, 0.4989], ["O", 0.8374, 0.6309, 0.8632], ["O", 0.0964, 0.8199, 0.7226], ["Zn", 0.7627, 0.4973, 0.4489], ["O", 0.6646, 0.6045, 0.4247], ["O", 0.6903, 0.3368, 0.4631], ["O", 0.528, 0.2526, 0.9116], ["O", 0.6553, 0.9071, 0.7522], ["Si", 0.4614, 0.0583, 0.6035], ["O", 0.1144, 0.5041, 0.5824], ["O", 0.9343, 0.933, 0.571], ["Zn", 0.5139, 0.2818, 0.4559], ["Zn", 0.2082, 0.8384, 0.6168], ["O", 0.2573, 0.6742, 0.8333], ["O", 0.4487, 0.8195, 0.9593], ["O", 0.9395, 0.0183, 0.9124], ["O", 0.0185, 0.837, 0.5125], ["O", 0.2719, 0.8194, 0.463], ["O", 0.534, 0.9893, 0.9109], ["O", 0.1561, 0.4472, 0.7064], ["O", 0.0018, 0.0282, 0.4521], ["O", 0.4426, 0.5533, 0.8324], ["O", 0.1705, 0.2669, 0.5994], ["O", 0.4365, 0.3144, 0.5025], ["O", 0.999, 0.1356, 0.5882], ["O", 0.1658, 0.4063, 0.946], ["O", 0.2727, 0.895, 0.8121], ["Si", 0.3718, 0.8705, 0.5532], ["Si", 0.0225, 0.7544, 0.7563], ["Zn", 0.1925, 0.5809, 0.743], ["O", 0.5877, 0.186, 0.7905], ["O", 0.9714, 0.4985, 0.8199], ["Zn", 0.3534, 0.105, 0.4926], ["Zn", 0.7336, 0.2934, 0.8715], ["O", 0.9151, 0.3495, 0.9758], ["O", 0.6812, 0.1857, 0.5204], ["O", 0.4816, 0.8389, 0.71], ["O", 0.7629, 0.1415, 0.8882], ["Si", 0.4486, 0.3917, 0.5405], ["O", 0.1342, 0.0205, 0.8799], ["Si", 0.0048, 0.7203, 0.627], ["O", 0.2169, 0.6419, 0.5174], ["O", 0.3431, 0.1218, 0.5911], ["O", 0.4726, 0.0401, 0.6465], ["Zn", 0.761, 0.6222, 0.9131]]}, "structure_after_r2scan": {"lattice_angstrom": [[11.782, 0.0, 0.0], [0.0, 11.782, 0.0], [0.0, 0.0, 35.932]], "sites_fractional": [["Ga", 0.9661, 0.9754, 0.4031], ["In", 0.2307, 0.2398, 0.4101], ["Ga", 0.0044, 0.5087, 0.4038], ["In", 0.22, 0.7084, 0.4146], ["Ga", 0.5004, 0.0241, 0.4083], ["In", 0.7283, 0.2196, 0.4084], ["Ga", 0.4543, 0.4685, 0.4064], ["In", 0.7633, 0.739, 0.4119], ["As", 0.1147, 0.3741, 0.367], ["As", 0.3715, 0.1257, 0.3671], ["As", 0.1133, 0.8628, 0.372], ["As", 0.3749, 0.625, 0.3691], ["As", 0.6098, 0.3723, 0.3703], ["As", 0.8775, 0.1232, 0.3659], ["As", 0.6079, 0.8689, 0.3752], ["As", 0.8875, 0.6289, 0.3648], ["Ga", 0.9998, 0.2512, 0.3271], ["In", 0.2443, 0.9917, 0.3282], ["Ga", 0.0021, 0.7513, 0.3261], ["In", 0.2473, 0.4986, 0.3265], ["Ga", 0.496, 0.2475, 0.3278], ["In", 0.7379, 0.9889, 0.3288], ["Ga", 0.4989, 0.7524, 0.3292], ["In", 0.7473, 0.4978, 0.3285], ["As", 0.1151, 0.125, 0.2869], ["As", 0.385, 0.375, 0.2869], ["As", 0.1151, 0.625, 0.2869], ["As", 0.385, 0.875, 0.2869], ["As", 0.6151, 0.125, 0.2869], ["As", 0.885, 0.375, 0.2869], ["As", 0.6151, 0.625, 0.2869], ["As", 0.885, 0.875, 0.2869], ["Ga", 0.0, 0.0, 0.2459], ["In", 0.25, 0.25, 0.2459], ["Ga", 0.0, 0.5, 0.2459], ["In", 0.25, 0.75, 0.2459], ["Ga", 0.5, 0.0, 0.2459], ["In", 0.75, 0.25, 0.2459], ["Ga", 0.5, 0.5, 0.2459], ["In", 0.75, 0.75, 0.2459], ["As", 0.1151, 0.375, 0.2049], ["As", 0.385, 0.125, 0.2049], ["As", 0.1151, 0.875, 0.2049], ["As", 0.385, 0.625, 0.2049], ["As", 0.6151, 0.375, 0.2049], ["As", 0.885, 0.125, 0.2049], ["As", 0.6151, 0.875, 0.2049], ["As", 0.885, 0.625, 0.2049], ["Ga", 0.0, 0.25, 0.1639], ["In", 0.25, 0.0, 0.1639], ["Ga", 0.0, 0.75, 0.1639], ["In", 0.25, 0.5, 0.1639], ["Ga", 0.5, 0.25, 0.1639], ["In", 0.75, 0.0, 0.1639], ["Ga", 0.5, 0.75, 0.1639], ["In", 0.75, 0.5, 0.1639], ["As", 0.1151, 0.125, 0.123], ["As", 0.385, 0.375, 0.123], ["As", 0.1151, 0.625, 0.123], ["As", 0.385, 0.875, 0.123], ["As", 0.6151, 0.125, 0.123], ["As", 0.885, 0.375, 0.123], ["As", 0.6151, 0.625, 0.123], ["As", 0.885, 0.875, 0.123], ["Ga", 0.0074, 0.9932, 0.0824], ["In", 0.2565, 0.2471, 0.0805], ["Ga", 0.0019, 0.4987, 0.0834], ["In", 0.2586, 0.7454, 0.078], ["Ga", 0.4902, 0.0044, 0.0835], ["In", 0.758, 0.2456, 0.0827], ["Ga", 0.4998, 0.5004, 0.0792], ["In", 0.7483, 0.749, 0.0824], ["As", 0.1307, 0.3924, 0.0422], ["As", 0.3754, 0.11, 0.0383], ["As", 0.1159, 0.8738, 0.0388], ["As", 0.3892, 0.6183, 0.0309], ["As", 0.6258, 0.3716, 0.0422], ["As", 0.9015, 0.1239, 0.0414], ["As", 0.6117, 0.885, 0.0459], ["As", 0.8759, 0.61, 0.0443], ["Ga", 0.018, 0.2616, 0.0056], ["In", 0.2182, 0.0109, 0.9884], ["Ga", 0.986, 0.7393, 0.0061], ["In", 0.2044, 0.5281, 0.9862], ["Ga", 0.5221, 0.2264, 0.0074], ["In", 0.7349, 0.026, 0.0077], ["Ga", 0.5312, 0.7531, 0.0002], ["In", 0.7836, 0.4593, 0.999], ["O", 0.6685, 0.7248, 0.9775], ["Zn", 0.9829, 0.513, 0.5668], ["O", 0.8574, 0.3879, 0.8769], ["O", 0.576, 0.0937, 0.5822], ["O", 0.8978, 0.9988, 0.6356], ["O", 0.0504, 0.2046, 0.4261], ["Zn", 0.5468, 0.649, 0.4573], ["O", 0.8519, 0.1707, 0.4659], ["O", 0.6142, 0.3354, 0.8415], ["O", 0.9765, 0.3102, 0.5797], ["Zn", 0.8891, 0.1833, 0.7505], ["O", 0.0908, 0.7624, 0.7897], ["O", 0.0173, 0.5198, 0.8954], ["Si", 0.7653, 0.2386, 0.4941], ["Si", 0.1771, 0.8853, 0.6978], ["Zn", 0.3049, 0.4755, 0.4771], ["O", 0.0465, 0.5824, 0.7468], ["Zn", 0.4018, 0.6793, 0.7228], ["Si", 0.0931, 0.1331, 0.8678], ["Zn", 0.4735, 0.4131, 0.8643], ["O", 0.3492, 0.0084, 0.9479], ["O", 0.273, 0.4426, 0.6404], ["Si", 0.9228, 0.503, 0.8602], ["Si", 0.3969, 0.8685, 0.4715], ["O", 0.7213, 0.9448, 0.9567], ["Si", 0.6971, 0.1302, 0.5655], ["Zn", 0.1892, 0.7565, 0.5105], ["O", 0.3121, 0.2395, 0.925], ["Zn", 0.0424, 0.4784, 0.4777], ["Si", 0.6051, 0.7667, 0.7328], ["O", 0.9589, 0.3149, 0.7401], ["Zn", 0.0661, 0.6678, 0.9241], ["O", 0.1537, 0.6411, 0.6309], ["Zn", 0.8422, 0.7012, 0.6936], ["Si", 0.8458, 0.3279, 0.5683], ["Si", 0.8659, 0.0447, 0.8758], ["O", 0.8993, 0.747, 0.7497], ["Zn", 0.0418, 0.3198, 0.6924], ["O", 0.5241, 0.3601, 0.7743], ["O", 0.2736, 0.9474, 0.7223], ["Zn", 0.8308, 0.8948, 0.7424], ["O", 0.9943, 0.6848, 0.5841], ["Si", 0.9679, 0.9193, 0.6638], ["Si", 0.9116, 0.0127, 0.5914], ["O", 0.1227, 0.9193, 0.9491], ["O", 0.8346, 0.7339, 0.5374], ["O", 0.4124, 0.4743, 0.5287], ["O", 0.283, 0.4549, 0.7803], ["Si", 0.3155, 0.164, 0.8253], ["Si", 0.0524, 0.9253, 0.9119], ["O", 0.9304, 0.6265, 0.6561], ["O", 0.259, 0.4317, 0.8543], ["O", 0.0352, 0.8211, 0.6384], ["Zn", 0.2917, 0.9819, 0.7719], ["Si", 0.4365, 0.3123, 0.9338], ["Zn", 0.4107, 0.9227, 0.6814], ["O", 0.1745, 0.3779, 0.4905], ["O", 0.4642, 0.8968, 0.5845], ["O", 0.4351, 0.5355, 0.4531], ["Zn", 0.4189, 0.1068, 0.9009], ["O", 0.4369, 0.4335, 0.9137], ["O", 0.8186, 0.0524, 0.7579], ["O", 0.5904, 0.3688, 0.5532], ["O", 0.358, 0.0644, 0.8533], ["Si", 0.8456, 0.6384, 0.5039], ["O", 0.6312, 0.145, 0.9817], ["O", 0.8225, 0.4607, 0.5771], ["O", 0.856, 0.8857, 0.4237], ["O", 0.5863, 0.1365, 0.4311], ["Si", 0.3021, 0.5122, 0.8217], ["Si", 0.9913, 0.1448, 0.4608], ["O", 0.1409, 0.1839, 0.9761], ["O", 0.2407, 0.1894, 0.5341], ["Si", 0.2886, 0.2038, 0.5765], ["O", 0.3841, 0.3386, 0.427], ["O", 0.229, 0.5995, 0.9297], ["O", 0.8362, 0.3186, 0.5225], ["Zn", 0.2776, 0.9211, 0.8594], ["O", 0.7574, 0.2384, 0.5861], ["Zn", 0.5274, 0.526, 0.7814], ["O", 0.2807, 0.697, 0.7582], ["O", 0.2491, 0.1775, 0.4655], ["Si", 0.7579, 0.8114, 0.9565], ["O", 0.7902, 0.0309, 0.5715], ["Si", 0.3548, 0.5924, 0.5444], ["O", 0.3222, 0.5827, 0.5879], ["Si", 0.5436, 0.2692, 0.8087], ["O", 0.3521, 0.8393, 0.8974], ["O", 0.9171, 0.4473, 0.442], ["Zn", 0.9848, 0.446, 0.7706], ["Zn", 0.3723, 0.3368, 0.7516], ["O", 0.4074, 0.9945, 0.4517], ["Si", 0.4258, 0.9079, 0.9301], ["O", 0.8826, 0.8052, 0.9752], ["O", 0.2571, 0.8156, 0.565], ["O", 0.3174, 0.1351, 0.7816], ["O", 0.5079, 0.7991, 0.4624], ["Zn", 0.9163, 0.4046, 0.9289], ["Si", 0.1804, 0.2551, 0.9389], ["O", 0.7296, 0.5637, 0.5021], ["O", 0.7609, 0.7666, 0.9135], ["O", 0.382, 0.3041, 0.5742], ["O", 0.3321, 0.5501, 0.7021], ["Zn", 0.6908, 0.4835, 0.545], ["Si", 0.216, 0.5266, 0.6107], ["O", 0.1189, 0.5751, 0.4357], ["O", 0.0634, 0.6366, 0.9766], ["O", 0.7729, 0.4851, 0.9429], ["Si", 0.9565, 0.7796, 0.5522], ["O", 0.956, 0.5598, 0.515], ["O", 0.5431, 0.6659, 0.7585], ["Zn", 0.8648, 0.788, 0.8702], ["O", 0.4136, 0.264, 0.8294], ["Zn", 0.3406, 0.7022, 0.9248], ["Zn", 0.6441, 0.0823, 0.9299], ["Si", 0.1748, 0.2404, 0.4977], ["Zn", 0.94, 0.8538, 0.4699], ["O", 0.3641, 0.3254, 0.7001], ["O", 0.0248, 0.799, 0.8951], ["O", 0.4382, 0.7053, 0.5427], ["Zn", 0.6643, 0.0269, 0.7759], ["O", 0.8745, 0.8687, 0.6904], ["O", 0.0782, 0.9762, 0.6842], ["O", 0.8625, 0.705, 0.4653], ["O", 0.6904, 0.7063, 0.7052], ["O", 0.8328, 0.9365, 0.8514], ["Si", 0.0464, 0.2241, 0.6077], ["O", 0.9622, 0.1273, 0.8539], ["Si", 0.2265, 0.7411, 0.7962], ["O", 0.3894, 0.9115, 0.5155], ["O", 0.2614, 0.8458, 0.6635], ["Zn", 0.1838, 0.4717, 0.897], ["O", 0.1817, 0.1835, 0.8375], ["O", 0.1, 0.2114, 0.9048], ["Si", 0.2884, 0.4286, 0.6852], ["O", 0.4407, 0.3238, 0.9779], ["O", 0.0083, 0.2419, 0.6496], ["O", 0.0464, 0.1913, 0.4996], ["O", 0.8418, 0.6163, 0.8641], ["O", 0.1042, 0.7828, 0.717], ["Zn", 0.7586, 0.48, 0.4507], ["O", 0.6672, 0.5944, 0.4276], ["O", 0.6909, 0.3168, 0.4646], ["O", 0.5261, 0.2242, 0.9142], ["O", 0.6626, 0.8751, 0.7555], ["Si", 0.4698, 0.0265, 0.6024], ["O", 0.1258, 0.473, 0.5838], ["O", 0.9568, 0.8987, 0.5723], ["Zn", 0.5155, 0.2736, 0.4533], ["Zn", 0.2243, 0.8008, 0.6158], ["O", 0.2446, 0.6397, 0.8265], ["O", 0.4441, 0.7966, 0.9576], ["O", 0.9373, 0.0023, 0.9129], ["O", 0.0344, 0.7966, 0.5149], ["O", 0.2747, 0.8028, 0.4641], ["O", 0.5284, 0.9751, 0.9105], ["O", 0.1607, 0.4185, 0.7035], ["O", 0.006, 0.0071, 0.4554], ["O", 0.441, 0.5278, 0.827], ["O", 0.1837, 0.2317, 0.6033], ["O", 0.4555, 0.2576, 0.5052], ["O", 0.0106, 0.105, 0.5872], ["O", 0.1579, 0.3888, 0.9452], ["O", 0.2775, 0.8644, 0.8092], ["Si", 0.3906, 0.8331, 0.5533], ["Si", 0.0316, 0.7195, 0.751], ["Zn", 0.2051, 0.5458, 0.7409], ["O", 0.5916, 0.1491, 0.7968], ["O", 0.974, 0.4805, 0.8202], ["Zn", 0.3804, 0.1138, 0.4903], ["Zn", 0.7382, 0.2796, 0.8707], ["O", 0.9151, 0.3414, 0.9776], ["O", 0.6909, 0.1535, 0.5203], ["O", 0.489, 0.8128, 0.7109], ["O", 0.7616, 0.1286, 0.8893], ["Si", 0.464, 0.3471, 0.5406], ["O", 0.1302, 0.9987, 0.8787], ["Si", 0.0195, 0.6859, 0.6303], ["O", 0.2526, 0.6065, 0.5146], ["O", 0.3533, 0.0872, 0.5869], ["O", 0.4748, 0.018, 0.6461], ["Zn", 0.762, 0.6082, 0.9131]]}, "definitions": "The barrier for holes is the channel's valence edge less the insulator's, and that for electrons is the insulator's conduction edge less the channel's. By our own rule, the glass's valence edge passes over one filled level for every 20 anions, which in oxides usually puts it 0.2 to 0.7 eV under the highest, and with nitrogen can put it further. Its conduction edge passes over up to as many empty levels that are spread over fewer than ten atoms.", "run_times": ["r²SCAN and HSE06 on the channel's crystal in our DFT code (8 atoms): 279 s on 16 vCPUs (AMD EPYC).", "melt, quench and vibrations of the glass with PET-MAD, 6 runs (125 atoms): 3,108 to 3,259 s each on 4 vCPUs (AMD EPYC).", "r²SCAN relaxation of the glass in our DFT code, 6 runs (125 atoms): 172 to 608 s each on 16 vCPUs (AMD EPYC, Intel Xeon).", "levels of the glass in our DFT code, once with HSE06 and twice with dielectric-dependent PBE0, 6 runs (125 atoms): 510 to 662 s each on 16 vCPUs (AMD EPYC, Intel Xeon).", "melt and quench of the insulator on the channel with PET-MAD, 10 runs (270 atoms): 657 to 1,672 s each on 16 vCPUs (AMD EPYC, Intel Xeon).", "r²SCAN relaxation of the stack in our DFT code, 10 runs (270 atoms): 278 to 545 s each on 16 vCPUs (AMD EPYC, Intel Xeon)."]}